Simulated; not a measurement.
{"formula": "Ba2Sr2Cu3CoO12", "space_group": "Pm", "property": "Bader charges", "method": {"name": "r²SCAN, with Bader's analysis of the density", "program": "our DFT code", "known_error": "In our tests on over 100 crystals, our DFT code's and VASP's mean charges of an element differed by 0.01 e in the median, and by about 0.3 e at most, in perchlorates, where our DFT code's match a calculation with all the electrons."}, "notes": ["Sites are numbered by element in the order of the structure's list, and are given only where an element's atoms differ by 0.05 e or more.", "A Bader charge is not an oxidation state: in a salt it's usually smaller, and in an alloy it also counts how the atoms share the space.", "Our own script averages the atoms' charges, and gives any maximum of the density on a bond between two like atoms of a non-metal or metalloid to those atoms.", "Electrons between the atoms, as in an electride, count as an atom's unless the density has a maximum there.", "The remaining notes are on the crystal's structure and ground state.", "Without a U, r²SCAN can turn an insulating oxide or halide with moments into a metal.", "r²SCAN can give a metal moments that are too large, or that the real one lacks, and can choose the wrong order."], "caution": "The crystal's structure or ground state is in some doubt; see the notes after the results.", "structure": {"cell": {"a": 7.779, "b": 7.761, "c": 7.782, "beta": 90.15}, "sites": [["Ba", "1a", 0, 0, 0], ["Ba", "1a", 0.4952, 0, 0.0013], ["Ba", "1b", 0.001, 0.5, 0.4949], ["Ba", "1b", 0.4962, 0.5, 1], ["Sr", "1a", 0.0041, 0, 0.4924], ["Sr", "1a", 0.4935, 0, 0.4938], ["Sr", "1b", 0.0024, 0.5, 0.0026], ["Sr", "1b", 0.4931, 0.5, 0.4928], ["Cu", "2c", 0.2482, 0.2501, 0.2488], ["Cu", "2c", 0.248, 0.2501, 0.7467], ["Cu", "2c", 0.7483, 0.25, 0.2484], ["Co", "2c", 0.748, 0.2496, 0.7438], ["O", "1a", 0.2486, 0, 0.2583], ["O", "1a", 0.248, 0, 0.7356], ["O", "1a", 0.7481, 0, 0.2604], ["O", "1a", 0.7482, 0, 0.7418], ["O", "1b", 0.249, 0.5, 0.25], ["O", "1b", 0.2499, 0.5, 0.7436], ["O", "1b", 0.7481, 0.5, 0.2485], ["O", "1b", 0.7473, 0.5, 0.744], ["O", "2c", 0.2428, 0.2549, 0.9963], ["O", "2c", 0.2524, 0.2461, 0.4989], ["O", "2c", 0.4997, 0.25, 0.2588], ["O", "2c", 0.5094, 0.2495, 0.7408], ["O", "2c", 0.7465, 0.2475, 0.5079], ["O", "2c", 0.7513, 0.2536, 0.9843], ["O", "2c", 0.9869, 0.25, 0.7455], ["O", "2c", 0.9969, 0.2495, 0.2489]], "relaxed_in": "r²SCAN", "starting_structure": "a calculated one from the Materials Project"}, "values": {"mean_charges_e": {"Ba": 1.59, "Sr": 1.64, "Cu": 1.39, "Co": 1.76, "O": -1.03}, "charges_of_unlike_sites_e": {"O1": -1.04, "O2": -1.05, "O3": -1.06, "O4": -1.03, "O5": -1.04, "O6": -1.06, "O7": -1.06, "O8": -1.03, "O9": -1.07, "O10": -1.03, "O11": -1.06, "O12": -1.0, "O13": -0.98, "O14": -1.02, "O15": -1.0, "O16": -1.06}, "mean_basin_volumes_Å3": {"Ba": 19.5, "Sr": 15.2, "Cu": 7.4, "Co": 6.6, "O": 11.4}}, "ground_state": {"method": "r²SCAN", "program": "our DFT code", "energy_above_hull_meV_per_atom": 156, "magnetic_order": "ferromagnetic", "kind_of_order_is_decided_in_this_method": false}, "notes_on_the_results": {"notes": ["The remaining notes are on the crystal's structure and ground state.", "The magnetic order is undecided, since the lowest states are too close to rank with confidence."]}, "run_times": {"this_property": ["Our DFT code, r²SCAN single point with Bader charges (40 atoms, 224 k-points, spin-polarised): 5.8 min on 16 vCPUs (AMD EPYC)."]}}